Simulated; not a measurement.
{"formula": "Na2Ta4O11", "space_group": "R-3c", "property": "point defect", "of": {"defect": "Ni on Ta's site", "site": ["Ta", "18e", 0.3633, 0, 0.25]}, "method": {"name": "HSE06 supercell at one k-point, with the atoms held where r²SCAN left them after a search in PBEsol, and corrected for its size", "program": "VASP 6.6.1, with our DFT code for the band gap and the permittivities, and pydefect 0.10.1 for the correction", "known_error": "Twelve levels of V to Ni in five semiconductors, none an oxide or halide, lay 0.2 eV too near the valence band on average and up to 0.75."}, "notes": ["The remaining notes are on the crystal's structure and ground state.", "In a wide-gap oxide of Ti, V, Nb, Ta, Mo or W, the gap in r²SCAN is typically 0 to 15% below the measured edge of absorption, by our tests.", "With spin–orbit coupling a gap in r²SCAN is usually too narrow, so it needn't be nearer the real one than the gap without."], "caution": "Some of these results are doubtful; see the notes after them.", "values": {"stable_charges": null, "transition_levels": null}, "structure": {"cell": {"a": 6.212, "c": 36.685}, "sites": [["Na", "12c", 0, 0, 0.1655], ["Ta", "6b", 0, 0, 0], ["Ta", "18e", 0.3633, 0, 0.25], ["O", "12c", 0, 0, 0.0939], ["O", "18e", 0.752, 0, 0.25], ["O", "36f", 0.0319, 0.2775, 0.5307]], "relaxed_in": "r²SCAN", "starting_structure": "a measured one from the Crystallography Open Database"}, "ground_state": {"method": "r²SCAN", "program": "our DFT code", "energy_above_hull_meV_per_atom": 0, "magnetic_order": "none"}, "notes_on_the_results": {"notes": ["Charges from +3 to −3 were calculated, in a supercell of 102 atoms whose images lie 10.8 Å apart. There, at one mean-value k-point, away from Γ, VASP relaxed 33 defect structures with PBEsol, and then, with r²SCAN, the best at each charge that the defect held. A relaxation stops, often at its first step in the second functional, once it is predicted to gain under 4 meV more in the first or 8 meV in the second, and that gain is counted. One that runs out of steps may have up to 50 meV left. The size correction (after Kumagai and Oba) uses a static permittivity of 43 to 75 by axis. Of two sites it is on the one that is lowest at a charge of −3, by 0.23 eV in PBEsol. Its other charges were started only there, and on another site its levels may differ.", "VASP then ran HSE06 on eight of the defect's structures and on the perfect cell, with the atoms held. Those are the states that were stable in r²SCAN or might become so, with any other spin that lay lowest in PBEsol but that neither of the two could hold, and the hybrid hasn't tested any other charge. The valence-band top is the perfect cell's highest level, moved by r²SCAN's step from its k-point to the true top, and the gap of 5.0 eV is HSE06's by our DFT code. These values leave out spin–orbit coupling, which narrows the ground state's gap by 0.13 eV.", "Its levels in HSE06 aren't settled, since not every run finished soundly.", "Counting from the valence-band top, the study from r²SCAN's energies, in the same gap, has (+3/+2) at 0.22 eV; (+2/+1) at 0.95 eV; (+1/−1) at 1.25 eV; (−1/−2) at 2.13 eV; (−2/−3) at 2.48 eV.", "These further numbers aren't settled. By HSE06's own states, at +3, +2, +1, 0, −1, −2 and −3, (+3/+2) lies 0.10 eV above the valence-band top, (+2/+1) lies 0.86 eV above the valence-band top, the metastable (0/−1) lies 1.01 eV above the valence-band top, (+1/−1) lies 1.39 eV above the valence-band top, (−1/−2) lies 1.52 eV above the valence-band top and (−2/−3) lies 1.97 eV above the valence-band top.", "The remaining notes are on the crystal's structure and ground state.", "The ground state's band edges weren't searched for again with spin–orbit coupling, so its gap with that may be too wide."]}, "run_times": {"this_property": ["Our DFT code, r²SCAN single point (34 atoms, 32 k-points): 26 s on 4 vCPUs (Intel Xeon).", "Our DFT code, HSE06 single point (34 atoms, 16 k-points): 34 s on 16 vCPUs (AMD EPYC).", "Our DFT code, r²SCAN single point with band energies (34 atoms, 50 k-points, bands at 4 k-points): 13 s on 4 vCPUs (AMD EPYC).", "Our DFT code, r²SCAN DFPT Γ-point phonons, permittivity and Born charges with their ground state (34 atoms, 32 k-points, further k-points of its own for the field's response): 93 s on 16 vCPUs (AMD EPYC).", "pydefect, finite-size charge corrections, 59 runs: 2 to 3 s each on 4 vCPUs, summing to 2.0 min.", "Its runs, timed or not, include those on the perfect crystal, and the semilocal search for the defect's structures."]}}